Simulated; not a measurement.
{"formula": "NaTa3O8", "space_group": "Ibam", "property": "point defect", "of": {"defect": "interstitial H"}, "method": {"name": "r²SCAN supercell at one k-point, searched from several starting structures in PBEsol, corrected for its size, and set against HSE06's band edges", "program": "VASP 6.6.1, with our DFT code for the band edges and the permittivity, and pydefect 0.10.1 for the correction", "known_error": "Hydrogen's levels were 0.07 eV from measured ones on average in eight semiconductors, though in wide gaps it came out deep where a shallow state is also seen; formation energies were 0.5 eV off for Schottky and Frenkel pairs, nearly all in halides, and a like calculation of neutral oxygen vacancies was 0.8 eV off."}, "notes": ["Charges from +1 to −1 were calculated, in a supercell of 96 atoms whose images lie 10.1 Å apart. There, at one mean-value k-point, away from Γ, VASP relaxed eleven defect structures with PBEsol, and then, with r²SCAN, the best at each charge that the defect held. A relaxation stops, often at its first step in the second functional, once it is predicted to gain under 4 meV more in the first or 8 meV in the second, and that gain is counted. One that runs out of steps may have up to 50 meV left. The size correction (after Kumagai and Oba) uses a static permittivity of 22 to 74 by axis.", "The remaining notes are on the crystal's structure and ground state.", "A real form can lie above another if it is made at high pressure or temperature. DFT can also misrank two forms, as r²SCAN puts rutile above anatase, and hcp Co above bcc.", "In a wide-gap oxide of Ti, V, Nb, Ta, Mo or W, the gap in r²SCAN is typically 0 to 15% below the measured edge of absorption, by our tests."], "caution": "Some of these results are doubtful; see the notes after them.", "values": {"host_band_gap_eV": 4.23, "stable_charges": [1, -1], "further_charges_may_be_stable": true, "transition_levels": [{"charges": "+1/-1", "above_valence_band_eV": 4.13, "below_conduction_band_eV": 0.1}], "formation_energy_with_fermi_level_at_valence_band_top_eV": {"+1": -1.81, "-1": 6.44}, "formation_energy_with_fermi_level_in_mid_gap_eV": 0.3, "growth_for_these_energies": {"favours_the_defect": "most", "chemical_potentials_from_elements_at_0_K_eV": {"H": -0.71}, "in_equilibrium_with": ["H₂ gas at 1000 K and 1 bar"]}}, "structure": {"cell": {"a": 7.244, "b": 10.411, "c": 7.024}, "sites": [["Na", "4a", 0, 0, 0.25], ["Ta", "4b", 0.5, 0, 0.25], ["Ta", "8j", 0.2395, 0.2628, 0], ["O", "8j", 0.0112, 0.8272, 0], ["O", "8j", 0.115, 0.4298, 0], ["O", "16k", 0.1947, 0.358, 0.2968]], "relaxed_in": "r²SCAN", "starting_structure": "a measured one from the Crystallography Open Database"}, "ground_state": {"method": "r²SCAN", "program": "our DFT code", "energy_above_hull_meV_per_atom": 8, "magnetic_order": "none"}, "notes_on_the_results": {"notes": ["Aligned by the mean electrostatic potential, HSE06's valence-band top lies 0.71 eV below r²SCAN's, and its conduction-band bottom 0.33 eV above r²SCAN's, whose gap is 3.20 eV with the supercell's settings. These values leave out spin–orbit coupling, which hardly changes the ground state's gap. Unless it is said below, a deep level stays put while those edges move, so its depth changes by that edge's shift.", "The level (+1/−1) takes more than one electron at once, but there the charge 0 lies 0.09 eV higher by a hydrogen-like estimate, so near that a negative U isn't shown.", "At a charge of +1, it has 1 O at 0.99 Å. At a charge of −1, it has 1 Ta at 1.78 Å and 2 O at 2.05 to 2.07 Å.", "H₂ is taken as no richer than at 1000 K and 1 bar, and all else is at 0 K. Steam and hydrogen's other gaseous compounds are counted only as solids at 0 K, so in a crystal that hydrogen reduces easily the true formation energy is higher. With the Fermi level less than 1.81 eV above the valence-band top its energy is below zero, so it would form until it had pushed the Fermi level back.", "The level (+1/−1) lies inside r²SCAN's own conduction band, and would leave the gap if it moved with that edge to HSE06's. The level (+1/−1) lies so near the conduction-band bottom that the charge −1 may not be stable. Only its likeliest places were calculated, so a lower one may have been missed. Only the nearest neighbours are listed, so longer bonds may be left out. In such a compound of Ta, HSE06's gap may be too wide as well as too narrow, and the levels' depths err with it. The edges' error also passes into the formation energies of charged states, and of those with a shallow or localised carrier.", "The remaining notes are on the crystal's structure and ground state.", "The crystal lies 8 meV per atom above another structure of this formula, one built by analogy with a form of LiTa₃O₈, in space group C2/c."]}, "run_times": {"this_property": ["Our DFT code, r²SCAN single point (24 atoms, 48 k-points): 17 s on 4 vCPUs (Intel Xeon Platinum 8488C).", "Our DFT code, HSE06 single point with band energies (24 atoms, 3×3×3 k-mesh, bands at 3 k-points): 69 s on 16 vCPUs (Intel Xeon).", "Our DFT code, r²SCAN single point with band energies (24 atoms, 4×4×4 k-mesh, bands at 4 k-points): 18 s on 4 vCPUs (Intel Xeon).", "Our DFT code, r²SCAN DFPT Γ-point phonons, permittivity and Born charges with their ground state (24 atoms, 48 k-points, further k-points of its own for the field's response): 2.7 min on 4 vCPUs (Intel Xeon 6975P-C).", "pydefect, finite-size charge corrections, 14 runs: 2 to 3 s each on 4 vCPUs (AMD EPYC), summing to 37 s.", "Its runs, timed or not, include those on the perfect crystal, and any on an element, but not those behind its hull of competing phases."]}}